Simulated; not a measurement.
{"formula": "C2H2N8O3Pb", "space_group": "C2/c", "property": "Seebeck coefficient against doping and temperature", "of": {"carriers": "holes"}, "method": {"name": "Boltzmann equation at a constant relaxation time, on HSE06's bands with spin–orbit coupling, as our own script fitted them to its levels and r²SCAN's", "program": "The DFT code and BoltzTraP2 26.3.1", "known_error": "In our only tests with gaps over 1 eV in r²SCAN, on three oxides and TiCoSb, whose gaps reach 2.2 eV, it fell short of all 14 measured coefficients, typically by a third."}, "notes": ["BoltzTraP2 interpolated the bands from 148 k-points that symmetry leaves distinct, and misses further points near the edges by about 4 meV.", "Each mass is that of one parabolic band with as many holes and the same conductivity or Seebeck coefficient.", "The values without an axis are for grains of all orientations side by side. In so low a symmetry the axes are the conductivity's principal ones, which are found anew at each doping and temperature.", "While one sign of carrier conducts, the coefficient depends on how the relaxation time changes with energy, and not on its length. The second set of values has scattering in proportion to the density of states, which in doped crystals missed measurements by more, nearly always falling short, and sometimes had the wrong sign.", "The highest power factor is sought among the dopings of 10¹⁷ to 10²¹ per cm³ that give the coefficient the carriers' own sign, and leave the Fermi level within 0.5 eV of the gap.", "Doping only moves the Fermi level in the static crystal's bands, which is crude at 10²¹ per cm³. Phonon drag and polarons are left out, and whether the crystal can be so doped or so heated isn't calculated.", "The remaining notes are on the crystal's structure and ground state.", "The gap in r²SCAN+rVV10 is typically 20 to 30% too narrow, by our tests."], "values": {"net_doping_per_cm3": [1e+18, 1e+19, 1e+20, 1e+21], "seebeck_coefficient_microvolt_per_K": {"300 K": [729, 531, 332, 130], "600 K": [769, 570, 371, 169], "900 K": [791, 593, 394, 193]}, "seebeck_coefficient_with_scattering_by_density_of_states_microvolt_per_K": {"300 K": [710, 512, 314, 120], "600 K": [771, 572, 374, 178], "900 K": [819, 620, 422, 228]}, "seebeck_coefficient_by_axis_microvolt_per_K": {"best conducting": {"300 K": [725, 527, 328, 125], "600 K": [765, 566, 367, 165], "900 K": [788, 589, 391, 189]}, "second": {"300 K": [728, 530, 331, 130], "600 K": [764, 566, 366, 163], "900 K": [785, 586, 387, 185]}, "third": {"300 K": [763, 564, 366, 164], "600 K": [800, 602, 403, 202], "900 K": [818, 620, 422, 220]}}, "conductivity_over_relaxation_time_1e18_per_ohm_m_s": {"300 K": [0.0063, 0.063, 0.62, 5.4], "600 K": [0.0041, 0.041, 0.4, 3.6], "900 K": [0.003, 0.03, 0.29, 2.7]}, "conductivity_over_relaxation_time_by_axis_1e18_per_ohm_m_s": {"best conducting": {"300 K": [0.013, 0.13, 1.3, 11], "600 K": [0.008, 0.08, 0.79, 6.9], "900 K": [0.0057, 0.057, 0.57, 5.1]}, "second": {"300 K": [0.0045, 0.045, 0.44, 3.8], "600 K": [0.0029, 0.029, 0.28, 2.5], "900 K": [0.002, 0.02, 0.2, 1.8]}, "third": {"300 K": [0.0017, 0.017, 0.17, 1.6], "600 K": [0.0014, 0.014, 0.14, 1.4], "900 K": [0.0012, 0.012, 0.12, 1.1]}}, "fermi_level_below_the_valence_band_top_eV": {"300 K": [-0.17, -0.11, -0.05, 0.02], "600 K": [-0.39, -0.27, -0.15, -0.02], "900 K": [-0.62, -0.44, -0.26, -0.07]}, "conductivity_mass_in_electron_masses": {"300 K": [4.5, 4.5, 4.5, 5.2], "600 K": [6.9, 6.9, 7.0, 7.9], "900 K": [9.5, 9.5, 9.6, 11]}, "seebeck_mass_in_electron_masses": {"300 K": [6.2, 6.2, 6.1, 5.0], "600 K": [4.2, 4.2, 4.2, 3.7], "900 K": [3.3, 3.3, 3.3, 3.0]}, "highest_power_factor_over_relaxation_time_1e10_W_per_m_K2_s": {"300 K": 11, "600 K": 11, "900 K": 9.9}, "doping_at_that_power_factor_per_cm3": {"300 K": 5e+20, "600 K": 7e+20, "900 K": 9e+20}, "seebeck_coefficient_at_that_power_factor_microvolt_per_K": {"300 K": 188, "600 K": 200, "900 K": 200}, "gap_of_these_bands_eV": 4.15}, "structure": {"cell": {"a": 14.314, "b": 6.464, "c": 8.454, "beta": 121.34}, "sites": [["Pb", "4e", 0, 0.1003, 0.25], ["C", "8f", 0.2421, 0.2382, 0.91], ["O", "4e", 0, 0.481, 0.25], ["O", "8f", 0.0744, 0.2109, 0.0239], ["N", "8f", 0.1483, 0.1992, 0.753], ["N", "8f", 0.1708, 0.2026, 0.6185], ["N", "8f", 0.1789, 0.2428, 0.1317], ["N", "8f", 0.2252, 0.2623, 0.3148], ["H", "8f", 0.0179, 0.4258, 0.853]], "relaxed_in": "r²SCAN+rVV10", "starting_structure": "a measured one from the Crystallography Open Database"}, "ground_state": {"method": "r²SCAN+rVV10", "program": "dft", "energy_above_hull_meV_per_atom": 492, "magnetic_order": "none"}, "notes_on_the_results": {"notes": ["The bands are r²SCAN's, corrected by a fit to HSE06's own levels at 37 k-points. Near the edges the fit misses a point that is left out of it by about 5 meV, on average.", "The bands have a gap of 4.15 eV, against a gap of 3.28 eV in r²SCAN with spin–orbit coupling.", "Within 0.3 eV of their top, the valence bands have maxima at the zone-boundary point k = (0.5, 0.5, −0.5) (2 valleys), at the zone-boundary point k = (1, 0, −0.5) (one valley, 0.12 eV lower) and at Γ (one valley, 0.25 eV lower). Here k is in the reciprocal axes of the conventional cell. Valleys with a barrier of under 15 meV between them count as one."]}, "run_times": {"this_property": ["r²SCAN single point (32 atoms, 36 k-points): 11 s on 4 vCPUs (AMD EPYC).", "r²SCAN single point (32 atoms, 120 k-points): 10 s on 16 vCPUs (AMD EPYC).", "r²SCAN single point with band energies, 2 runs (32 atoms, 36 k-points): 10 s (bands at 32 k-points) and 11 s (bands at 66 k-points) on 16 vCPUs (AMD EPYC).", "r²SCAN+SOC single point with band energies, 5 runs (32 atoms, 36 k-points): from 16 s (bands at 7 k-points) to 51 s (bands at 64 k-points) on 16 vCPUs (AMD EPYC), summing to 2.7 min.", "Gaussian-process model of a hybrid's correction to the bands, 3 runs: 2 s each on 4 vCPUs (AMD EPYC), summing to 6 s.", "HSE06+SOC single point with band energies, 3 runs (32 atoms, 16 k-points, light settings): from 76 s (bands at 9 k-points) to 87 s (bands at 12 k-points) on 32 vCPUs, summing to 4.0 min.", "BoltzTraP2, band interpolation and Boltzmann transport (32 atoms, 11 bands, 148 irreducible k-points): 4 s on 4 vCPUs (AMD EPYC).", "BoltzTraP2, band interpolation and search for valleys (32 atoms, 11 bands, 148 irreducible k-points): 2 s on 4 vCPUs (AMD EPYC).", "Together these used 3.0 vCPU-hours."]}}